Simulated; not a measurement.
{"formula": "Sr2IrNbO6", "space_group": "C2/m", "property": "lattice thermal conductivity", "of": {"temperature_K": 300}, "method": {"name": "harmonic phonons by finite displacements in r²SCAN", "program": "Our DFT code for the forces and phonopy 4.13 for the interpolation, with our own scripts for the force constants and sums", "known_error": "In our tests of r²SCAN, 11 of 136 crystals with a measured structure had an imaginary mode, and in 7 crystals whose lowest mode was at 20i to 73i cm⁻¹, VASP's lay within 9 cm⁻¹ of it."}, "notes": ["Wavevectors q are in the reciprocal axes of the conventional cell.", "The values leave out spin–orbit coupling.", "The remaining notes are on the crystal's structure and ground state.", "In our tests on compounds of Rh, Ir, Pd, Pt or Au with oxygen or a halogen, the gap in r²SCAN was typically 30 to 50% narrower than HSE06's, which may itself be too wide.", "With spin–orbit coupling a gap in r²SCAN is usually too narrow, so it needn't be nearer the real one than the gap without."], "caution": "Some of these results are doubtful; see the notes after them.", "values": {"conductivity_W_per_m_K": null}, "structure": {"cell": {"a": 9.752, "b": 5.603, "c": 5.676, "beta": 125.58}, "sites": [["Sr", "4i", 0.2512, 0, 0.7482], ["Ir", "2a", 0, 0, 0], ["Nb", "2d", 0, 0.5, 0.5], ["O", "4i", 0.2538, 0, 0.1992], ["O", "8j", 0.0286, 0.2524, 0.2833]], "relaxed_in": "r²SCAN", "starting_structure": "a calculated one, made by putting other elements into a structure from the Materials Project or the Crystallography Open Database and relaxing it with the learned potential PET-OMat"}, "ground_state": {"method": "r²SCAN", "program": "our DFT code", "energy_above_hull_meV_per_atom": 4, "magnetic_order": "none"}, "notes_on_the_results": {"notes": ["No conductivity was calculated, since the Boltzmann equation needs every phonon to be real.", "There are imaginary modes at 1 of the 6 wavevectors that were calculated. The lowest calculated mode is 47i cm⁻¹ at the zone-boundary point q = (1, 0, 0). It has 64% of its kinetic energy on O and 36% on Sr. O moves furthest. So the crystal would distort at 0 K, unless zero-point motion prevents it. Heat can make such a structure stable, which harmonic phonons can't show."]}, "run_times": {"this_property": ["Our DFT code, r²SCAN single point, 23 runs (10 atoms, 6×6×6 k-mesh): 19 to 33 s each on 4 vCPUs (AMD EPYC), summing to 11 min.", "Our DFT code, r²SCAN single point, 62 runs (20 atoms, 108 k-points): 12 to 23 s each on 16 vCPUs (AMD EPYC), summing to 17 min.", "Our DFT code, r²SCAN DFPT permittivity and Born charges with their ground state (10 atoms, 5×5×5 k-mesh, further k-points of its own for the field's response): 36 s on 16 vCPUs (AMD EPYC).", "phonopy, phonon spectrum and thermal properties from given force constants (10 atoms): 4 s on 4 vCPUs (Intel Xeon).", "phonopy, phonon density of states from given force constants (10 atoms): 2 s on 4 vCPUs (Intel Xeon).", "Together these used 5.6 vCPU-hours."]}}